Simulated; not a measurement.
{"material": "amorphous Sn₀.₇Al₀.₃O₁.₈₅ on InGaAs₂", "family": "amorphous insulators on silicon, germanium and other cubic channels", "design": {"channel": "InGaAs2", "host": "Sn", "guest": "Al", "share": 0.3, "nitrogen": 0}, "what": "one cell of amorphous Sn₀.₇Al₀.₃O₁.₈₅", "formula": "Al12Sn28O74", "method": "Quenched from the melt with the learned potential PET-MAD, which also gave the vibrations, and relaxed with its cell in r²SCAN (our DFT code). The gap with vibrations is from one snapshot, so its difference from the gap at rest is noisy. A gap is at Γ. It passes over one filled level for every 20 anions, and up to as many empty ones that are spread over fewer than ten atoms. The optical permittivity is from r²SCAN in VASP.", "check_against_measurements": {"summary": "This method failed its check, against internal photoemission from one group on 12 channels and photoemission from seven groups on silicon. Between channels, a change in the insulator's conduction edge over the channel's valence edge was 0.68 eV off (root mean square), where 0.5 was allowed and predicting no change gives 0.70. A change of insulator was 0.69 eV off for electrons, against 0.64, and 0.87 for holes, against 0.92. Without silica, both were about twice as far off as predicting no change. Against internal photoemission, the conduction edges of insulators other than silica lay 0.5 eV too low on silicon, on average, and 0.5 eV too high on germanium. Barriers for holes were 0.7 eV too high on average, and Al₂O₃'s and HfO₂'s on silicon 0.9 to 2.3 eV too high. Nine of the alloy channels weren't compared, SiGe among them. The channel's gap, which the barrier for electrons subtracts, is unchecked, as are the density, the permittivity and the bonds.", "properties": {}}, "caveats": ["By our own rule, a cell is partly crystallised if its cations' strongest Bragg peak is over half a perfect crystal's. Glassy ones have 0.15 to 0.4 of it, and some lie between.", "The hybrid's gaps of these glasses can miss those of real films by about 2 eV either way. Silica's is 9.9 eV against a measured 8.9 (Afanas'ev and Stesmans, 2000)."], "quench_ps": 14.7, "partly_crystallised": false, "density_g_cm3": 5.379, "optical_permittivity_zz": 3.596, "gap_ev": {"r2scan": 1.974, "hse06": 3.022, "dielectric_dependent_pbe0": 4.033, "dielectric_dependent_pbe0_with_vibrations": 3.744}, "cations": {"Al": {"anions_around": 4.75, "median_bond_angstrom": 1.834}, "Sn": {"anions_around": 5.571, "median_bond_angstrom": 2.057}}, "largest_force_left_ev_angstrom": 0.056, "structure_from_learned_potential": {"lattice_angstrom": [[11.455, 0.0, 0.0], [0.0, 11.455, 0.0], [0.0, 0.0, 11.455]], "sites_fractional": [["O", 0.9729, 0.9286, 0.9182], ["O", 0.4348, 0.3455, 0.7725], ["O", 0.8623, 0.4376, 0.4077], ["Sn", 0.1205, 0.8433, 0.9938], ["Al", 0.3447, 0.1261, 0.3685], ["O", 0.5992, 0.3687, 0.2226], ["O", 0.1944, 0.6929, 0.3574], ["Sn", 0.2065, 0.8454, 0.7169], ["Sn", 0.9355, 0.6115, 0.0225], ["O", 0.9952, 0.7614, 0.0787], ["Al", 0.9586, 0.9957, 0.776], ["O", 0.5279, 0.9811, 0.9024], ["O", 0.1509, 0.7552, 0.8484], ["Al", 0.7775, 0.2486, 0.8813], ["Sn", 0.5725, 0.9867, 0.083], ["Al", 0.763, 0.8764, 0.5917], ["Sn", 0.8844, 0.9725, 0.0648], ["O", 0.1621, 0.2259, 0.0961], ["Sn", 0.9757, 0.4175, 0.2849], ["O", 0.8693, 0.1423, 0.9728], ["O", 0.2746, 0.9492, 0.5801], ["O", 0.1052, 0.1562, 0.5749], ["Sn", 0.5011, 0.5282, 0.5763], ["Sn", 0.2763, 0.4488, 0.7829], ["O", 0.3967, 0.95, 0.0743], ["O", 0.3225, 0.4113, 0.1819], ["O", 0.9546, 0.2712, 0.1871], ["Al", 0.1679, 0.581, 0.58], ["O", 0.1191, 0.4992, 0.2187], ["Sn", 0.1802, 0.4072, 0.0721], ["O", 0.3717, 0.5442, 0.8911], ["O", 0.0154, 0.353, 0.6191], ["O", 0.1225, 0.5281, 0.7239], ["O", 0.6232, 0.5551, 0.9938], ["O", 0.3213, 0.2472, 0.4623], ["Sn", 0.019, 0.0159, 0.5248], ["Sn", 0.955, 0.4669, 0.7479], ["O", 0.4655, 0.3418, 0.9873], ["O", 0.7668, 0.3298, 0.0307], ["O", 0.0623, 0.4991, 0.9788], ["O", 0.6136, 0.9134, 0.6657], ["O", 0.7261, 0.931, 0.0022], ["O", 0.826, 0.914, 0.7355], ["Sn", 0.1843, 0.1612, 0.9307], ["O", 0.8289, 0.8703, 0.2211], ["O", 0.1914, 0.4788, 0.4606], ["O", 0.9457, 0.0808, 0.3725], ["O", 0.204, 0.0778, 0.3379], ["O", 0.0079, 0.62, 0.5332], ["O", 0.5677, 0.1581, 0.0501], ["Sn", 0.4709, 0.2855, 0.1486], ["Sn", 0.0762, 0.1423, 0.2456], ["O", 0.801, 0.0956, 0.1797], ["O", 0.9101, 0.0952, 0.6545], ["Sn", 0.8102, 0.5782, 0.4966], ["O", 0.6138, 0.9977, 0.2529], ["O", 0.4506, 0.0458, 0.4582], ["O", 0.4262, 0.5601, 0.4157], ["O", 0.7815, 0.6927, 0.0821], ["Al", 0.8421, 0.2192, 0.1013], ["Sn", 0.5379, 0.9081, 0.3828], ["O", 0.2076, 0.3397, 0.9083], ["Al", 0.7364, 0.6398, 0.7439], ["O", 0.5351, 0.3628, 0.5488], ["O", 0.9001, 0.3069, 0.7995], ["O", 0.4097, 0.162, 0.2394], ["O", 0.5554, 0.7929, 0.0782], ["O", 0.358, 0.1345, 0.9035], ["O", 0.0583, 0.925, 0.6782], ["O", 0.3351, 0.5405, 0.6391], ["O", 0.7628, 0.7209, 0.6091], ["O", 0.4203, 0.6334, 0.2227], ["Sn", 0.7038, 0.4642, 0.1266], ["Sn", 0.0082, 0.7529, 0.4242], ["Sn", 0.4133, 0.265, 0.6124], ["Sn", 0.2784, 0.8264, 0.4453], ["O", 0.0633, 0.1323, 0.8117], ["O", 0.3777, 0.8709, 0.3024], ["Al", 0.3704, 0.9778, 0.9188], ["Sn", 0.6812, 0.9415, 0.8265], ["O", 0.5898, 0.5661, 0.7304], ["Al", 0.9964, 0.2167, 0.6943], ["O", 0.2488, 0.3148, 0.6651], ["Al", 0.7562, 0.7269, 0.2396], ["O", 0.3637, 0.8975, 0.7806], ["O", 0.6953, 0.9573, 0.4649], ["O", 0.617, 0.765, 0.3218], ["Al", 0.5505, 0.6179, 0.3317], ["Sn", 0.1576, 0.3099, 0.5112], ["O", 0.2343, 0.7534, 0.0885], ["Sn", 0.7924, 0.0026, 0.327], ["O", 0.8984, 0.882, 0.4977], ["O", 0.6467, 0.3343, 0.8422], ["O", 0.0875, 0.2934, 0.3521], ["O", 0.8634, 0.6828, 0.3534], ["O", 0.8798, 0.4992, 0.1531], ["O", 0.2113, 0.7299, 0.585], ["O", 0.8682, 0.5858, 0.857], ["Sn", 0.2811, 0.5413, 0.3091], ["O", 0.1098, 0.8916, 0.4224], ["O", 0.6832, 0.7495, 0.8496], ["O", 0.2115, 0.983, 0.9395], ["Sn", 0.3884, 0.7859, 0.1444], ["Sn", 0.5246, 0.1999, 0.8733], ["Al", 0.6565, 0.7106, 0.9954], ["O", 0.041, 0.0099, 0.1332], ["O", 0.8114, 0.5153, 0.6606], ["O", 0.6745, 0.5867, 0.2429], ["Sn", 0.5292, 0.4677, 0.8715], ["O", 0.6339, 0.5786, 0.4694], ["O", 0.6878, 0.1243, 0.8296], ["O", 0.4713, 0.1252, 0.696], ["O", 0.4515, 0.8164, 0.5146], ["Sn", 0.4475, 0.9622, 0.63]]}, "structure_after_r2scan": {"lattice_angstrom": [[11.378, 0.253, 0.073], [0.253, 11.513, -0.26], [0.073, -0.26, 11.397]], "sites_fractional": [["O", 0.9755, 0.9248, 0.9226], ["O", 0.4304, 0.3497, 0.7748], ["O", 0.8601, 0.4344, 0.4026], ["Sn", 0.1296, 0.8531, 0.9975], ["Al", 0.3452, 0.1233, 0.364], ["O", 0.6034, 0.3735, 0.223], ["O", 0.1917, 0.6946, 0.3553], ["Sn", 0.2026, 0.8564, 0.7197], ["Sn", 0.9506, 0.6079, 0.0308], ["O", 0.9997, 0.7669, 0.078], ["Al", 0.9473, 0.0212, 0.8001], ["O", 0.5285, 0.9695, 0.907], ["O", 0.1672, 0.7606, 0.8497], ["Al", 0.7755, 0.2502, 0.8649], ["Sn", 0.5689, 0.9839, 0.0845], ["Al", 0.7612, 0.8846, 0.5917], ["Sn", 0.8883, 0.9187, 0.0783], ["O", 0.1616, 0.2281, 0.0971], ["Sn", 0.9707, 0.4031, 0.2748], ["O", 0.8729, 0.1328, 0.9277], ["O", 0.269, 0.9542, 0.5821], ["O", 0.0969, 0.1609, 0.5683], ["Sn", 0.4942, 0.5254, 0.5715], ["Sn", 0.2695, 0.4587, 0.7909], ["O", 0.3936, 0.9457, 0.0761], ["O", 0.3293, 0.4078, 0.1906], ["O", 0.9449, 0.2498, 0.1809], ["Al", 0.17, 0.585, 0.5875], ["O", 0.115, 0.4901, 0.2282], ["Sn", 0.191, 0.4055, 0.0797], ["O", 0.3695, 0.5499, 0.9003], ["O", 0.0073, 0.3599, 0.6142], ["O", 0.1164, 0.5342, 0.7273], ["O", 0.6337, 0.5546, 0.9887], ["O", 0.3158, 0.2453, 0.4611], ["Sn", 0.0095, 0.018, 0.5358], ["Sn", 0.9485, 0.4757, 0.7448], ["O", 0.4756, 0.3479, 0.9942], ["O", 0.7657, 0.309, 0.0241], ["O", 0.1001, 0.5223, 0.9918], ["O", 0.612, 0.9196, 0.6663], ["O", 0.7275, 0.9202, 0.0031], ["O", 0.8268, 0.9241, 0.7368], ["Sn", 0.1892, 0.1682, 0.9284], ["O", 0.8287, 0.8612, 0.2373], ["O", 0.194, 0.4792, 0.4636], ["O", 0.9381, 0.0788, 0.3756], ["O", 0.2098, 0.0705, 0.3269], ["O", 0.0056, 0.6231, 0.5372], ["O", 0.568, 0.1533, 0.0509], ["Sn", 0.4792, 0.2837, 0.1537], ["Sn", 0.073, 0.1299, 0.2454], ["O", 0.8092, 0.0742, 0.1591], ["O", 0.9033, 0.1093, 0.6656], ["Sn", 0.8112, 0.5806, 0.491], ["O", 0.6142, 0.9947, 0.2546], ["O", 0.4473, 0.0455, 0.4595], ["O", 0.4239, 0.566, 0.416], ["O", 0.791, 0.6961, 0.0848], ["Al", 0.8505, 0.1902, 0.0736], ["Sn", 0.5403, 0.9059, 0.3858], ["O", 0.2184, 0.3418, 0.9123], ["Al", 0.7077, 0.6523, 0.722], ["O", 0.5255, 0.3584, 0.5436], ["O", 0.8981, 0.3194, 0.7967], ["O", 0.4204, 0.1626, 0.2426], ["O", 0.5605, 0.7889, 0.0818], ["O", 0.3637, 0.1347, 0.9117], ["O", 0.0533, 0.942, 0.6925], ["O", 0.3285, 0.544, 0.645], ["O", 0.7477, 0.7298, 0.5957], ["O", 0.4235, 0.6292, 0.2213], ["Sn", 0.7078, 0.4537, 0.1167], ["Sn", 0.0117, 0.752, 0.4296], ["Sn", 0.4062, 0.2667, 0.6119], ["Sn", 0.2767, 0.8296, 0.4453], ["O", 0.0716, 0.1478, 0.8092], ["O", 0.3808, 0.8678, 0.3042], ["Al", 0.3721, 0.9771, 0.9208], ["Sn", 0.6821, 0.9437, 0.8292], ["O", 0.5742, 0.5722, 0.7252], ["Al", 0.9967, 0.2257, 0.6935], ["O", 0.2411, 0.3227, 0.6662], ["Al", 0.7579, 0.7195, 0.2445], ["O", 0.3648, 0.9004, 0.7778], ["O", 0.6959, 0.9625, 0.4637], ["O", 0.6196, 0.7582, 0.3273], ["Al", 0.5531, 0.6121, 0.3289], ["Sn", 0.1515, 0.3128, 0.5088], ["O", 0.2356, 0.7581, 0.0936], ["Sn", 0.786, 0.0119, 0.3226], ["O", 0.9, 0.8808, 0.5079], ["O", 0.6456, 0.3392, 0.8318], ["O", 0.082, 0.2863, 0.3491], ["O", 0.8714, 0.6764, 0.3515], ["O", 0.8864, 0.4844, 0.1383], ["O", 0.2056, 0.7355, 0.5836], ["O", 0.8831, 0.5797, 0.8748], ["Sn", 0.2796, 0.5402, 0.3146], ["O", 0.1058, 0.894, 0.4247], ["O", 0.6833, 0.748, 0.8461], ["O", 0.2123, 0.9904, 0.9358], ["Sn", 0.3927, 0.7806, 0.1439], ["Sn", 0.5201, 0.2079, 0.8733], ["Al", 0.6673, 0.7087, 0.993], ["O", 0.0441, 0.9918, 0.1348], ["O", 0.8051, 0.5322, 0.6612], ["O", 0.6821, 0.5814, 0.2372], ["Sn", 0.5278, 0.4721, 0.8713], ["O", 0.633, 0.5683, 0.4663], ["O", 0.6757, 0.1259, 0.8277], ["O", 0.4611, 0.1293, 0.696], ["O", 0.4512, 0.8179, 0.5151], ["Sn", 0.4425, 0.9651, 0.6316]]}, "run_times": ["r²SCAN and HSE06 on the channel's crystal in our DFT code (8 atoms): 279 s on 16 vCPUs (AMD EPYC).", "melt, quench and vibrations of the glass with PET-MAD, 6 runs (114 atoms): 1,437 to 2,734 s each on 4 vCPUs (AMD EPYC, Intel Xeon).", "r²SCAN relaxation of the glass in our DFT code, 6 runs (114 atoms): 235 to 470 s each on 16 vCPUs (AMD EPYC, Intel Xeon).", "levels of the glass in our DFT code, once with HSE06 and twice with dielectric-dependent PBE0, 6 runs (114 atoms): 297 to 503 s each on 16 vCPUs (AMD EPYC, Intel Xeon).", "melt and quench of the insulator on the channel with PET-MAD, 10 runs (254 atoms): 632 to 1,002 s each on 16 vCPUs (Intel Xeon).", "r²SCAN relaxation of the stack in our DFT code, 10 runs (254 atoms): 338 to 625 s each on 16 vCPUs (AMD EPYC, Intel Xeon)."]}